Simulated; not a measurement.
{"formula": "In", "space_group": "I4/mmm", "property": "dilute substitutional solute", "of": {"solute": "Ir"}, "method": {"name": "r²SCAN supercell, relaxed in a fixed cell and corrected for its strain", "program": "dft", "known_error": "In pure non-magnetic metals, plain r²SCAN missed 22 measured heats of solution by 0.13 eV on average and up to 0.5, 32 changes of volume by 0.6 Å³ and up to 3.8, with transition metals' the worst, and 18 bindings with a vacancy by 0.07 eV and up to 0.2, and all three heats at saturation were 0.3 to 0.7 eV too high."}, "notes": ["One atom of Ir took the place of one of In in a supercell of 48 atoms that repeats every 9.3 Å, and the atoms were relaxed in the fixed cell.", "No site between the atoms was calculated. Each relaxation kept its starting symmetry, so a lower form with less would have been missed. Zero-point motion and the entropy of vibrations are left out."], "values": {"replaces": "In", "heat_of_solution_from_its_element_eV": 0.8, "heat_of_solution_at_saturation_eV": 1.97, "change_of_volume_Å3_per_solute_atom": -25.3, "strongest_binding_with_a_neighbouring_vacancy_eV": null}, "structure": {"cell": {"a": 3.286, "c": 4.872}, "sites": [["In", "2a", 0, 0, 0]], "relaxed_in": "r²SCAN", "starting_structure": "a measured one from the Crystallography Open Database"}, "ground_state": {"method": "r²SCAN", "program": "dft", "energy_above_hull_meV_per_atom": 0, "magnetic_order": "none"}, "notes_on_the_results": {"notes": ["With a vacancy of In at 3.37 Å, a check fails. Of the 24 atoms over 5.7 Å away, it moves 10 by more than the 0.5 Å that is allowed. The largest such move is In's 1.41 Å, so the supercell may be too small for it, or the crystal unstable. So any figure below for the binding energy is only as calculated, and doesn't count as a value.", "Its heat of solution is 0.80 eV, counted from fcc Ir (space group Fm-3m). At saturation the heat is 1.97 eV, with a chemical potential, counted from the element at 0 K, of −1.16 eV for Ir, in equilibrium with solid Ir₂In₉ (structure by analogy). That heat depends on how stable solid Ir₂In₉ really is, for which only a predicted structure was used. The higher that is, the less dissolves.", "Relaxing moves the nearest atoms: 12 In by 0.13 to 0.38 Å inwards. By the cell's stress and the host's bulk modulus, each atom of Ir would shrink the crystal by 25.3 Å³, or 96% of a mean atom's volume. For the fixed cell's strain, 0.04 eV has been taken off its energy there. For so large a misfit, larger cells changed the heats by up to 0.2 eV in our tests. The Ir has next to no moment.", "Its binding energy with a vacancy of In at 3.37 Å is 1.12 eV, so they attract. There the Ir moves 0.52 Å away from the empty site. With other neighbours it is 0.47 eV for In at 3.29 Å. Each is counted from the solute and the vacancy in cells of their own, with every cell corrected for its strain."]}, "run_times": {"this_property": ["Choice of a supercell: 3 s on 16 vCPUs (Intel Xeon).", "r²SCAN single point, 3 runs (1 atom, 6,144 k-points): 31 to 36 s each on 4 vCPUs (AMD EPYC), summing to 1.7 min.", "r²SCAN single point, 8 runs: from 35 s (48 atoms, 18 k-points, spin-polarised) to 2.9 min (47 atoms, 128 k-points) on 16 vCPUs (AMD EPYC), summing to 12 min.", "r²SCAN relaxation in a fixed cell, 8 runs (18 k-points): from 26 s (47 atoms, 5 steps) to 3.8 min (47 atoms, 23 steps) on 16 vCPUs (AMD EPYC), summing to 12 min.", "Together these used 6.5 vCPU-hours.", "Its runs, timed or not, include those on the perfect crystal, but not any shared ones behind its elements' energies and its competing phases."]}}